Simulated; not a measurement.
{"formula": "LaMnInSe3", "space_group": "Pnma", "property": "magnetic ground state among collinear orders", "method": {"name": "r²SCAN+rVV10", "program": "dft", "known_error": "On insulators without a U in our tests, it told rightly whether a magnet has a net moment or is an antiferromagnet in 124 of 135, missed measured ordered moments by 0.4 μB on average, and gave an order to 9 of 22 that really have none. Its competing phases and elements may have used any of our builds. Put on one zero, their energies agreed within 0.13 meV per atom in nine of ten, but about one magnetic run in fifty ended in another state."}, "notes": ["The moments are spins alone, and a site's is that within a sphere whose radius is about 0.4 of its atom's shortest bond.", "Without a U, the gap in r²SCAN+rVV10 of a compound with moments on an open d shell can be several times too narrow."], "caution": "Some of these results are doubtful; see the notes after them.", "values": {"magnetic_order": "antiferromagnetic", "kind_of_order_is_decided_in_this_method": true, "net_moment_μB_per_formula_unit": 0.0, "site_moments_μB": {"Mn": [4.13, -4.13]}, "list_of_orders": [{"order": "the ground state's order (spins opposed in all of the Mn–Mn pairs at 4.40 Å, none at 6.18 Å and half at 6.51 Å)", "energy_meV_per_magnetic_atom": -65}, {"order": "spins opposed in all of the Mn–Mn pairs at 4.40 Å, all at 6.18 Å and half at 6.51 Å", "energy_meV_per_magnetic_atom": -65}, {"order": "spins opposed in all of the Mn–Mn pairs at 4.40 Å, half at 6.18 Å and half at 6.51 Å", "energy_meV_per_magnetic_atom": -65}, {"order": "spins opposed in none of the Mn–Mn pairs at 4.40 Å, none at 6.18 Å and all at 6.51 Å", "energy_meV_per_magnetic_atom": -24}, {"order": "parallel spins", "energy_meV_per_magnetic_atom": 0}]}, "structure": {"cell": {"a": 12.049, "b": 4.372, "c": 12.229}, "sites": [["La", "4c", 0.011, 0.25, 0.177], ["Mn", "4c", 0.2585, 0.25, 0.8082], ["In", "4c", 0.1669, 0.25, 0.5119], ["Se", "4c", 0.1077, 0.25, 0.9458], ["Se", "4c", 0.2721, 0.25, 0.2046], ["Se", "4c", 0.4618, 0.25, 0.848]], "relaxed_in": "r²SCAN+rVV10", "starting_structure": "a calculated one from the Open Quantum Materials Database"}, "ground_state": {"method": "r²SCAN+rVV10", "program": "dft", "energy_above_hull_meV_per_atom": 62}, "notes_on_the_results": {"notes": ["By their coarse meshes of k-points, the list's energies can be several meV off.", "Spins are opposed in all of the Mn–Mn pairs at 4.37 Å and in none at 6.19 Å. The spins form (010) layers 2.2 Å apart, two up and two down.", "This is the lowest state found from 12 collinear starts. The list's distances and energies, per Mn, are from rougher runs with fewer k-points, on the structure relaxed from parallel spins. With the two compared states relaxed and with the full k-points, this state lies 68 meV per Mn below parallel spins. The list leaves out further states, from −23 up."]}}